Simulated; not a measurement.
{"film": "amorphous In–Ga–Zn oxide (In:Ga:Zn = 2:1:2)", "defect": "one added H", "method": "Plane-wave PAW DFT in VASP 6.6.1, with the potentials In_d, Ga_d_GW, Zn, O and H, at 450 eV, in a periodic amorphous cell of about 72 metal atoms, made self-consistent at the one k-point (¼, ¼, ¼). Each run begins with a rough one in PBEsol, which in a charged cell gives a BRMIX warning, as it starts from neutral atoms. Every run is a single point at a structure that r²SCAN relaxed in our DFT code, in a cell that a learned potential had quenched. A defect's structure is a minimum from a search about one site. It needn't be the lowest there, nor its charge the stable one. The cell has one defect for about 100 O, and a uniform background cancels any charge. Its O are matched to the perfect film's by the least movement, which also names any vacant site, and a distance from the defect is from the nearest of that site and its H. r²SCAN and LAK are meta-GGAs, and HSE06 is a screened hybrid. A hyperfine coupling, as ESR or ENDOR sees it, is between the cell's one unpaired electron and a nucleus, with the atoms at rest, scalar relativity and no spin–orbit coupling. It has an isotropic (Fermi contact) part and a dipolar one, and its principal values include both. The core's polarisation is included for O, and left out for the metals. The nuclear g-factors are 5.586 for ¹H, −0.758 for ¹⁷O, 1.231 for ¹¹⁵In, 1.344 for ⁶⁹Ga and 0.350 for ⁶⁷Zn, from PySCF's table. An atom's spin is that within its own sphere, so the atoms' spins add up to less than one, and H's small sphere holds only about 37% of a neutral H atom's. The spread is the share of the atoms over which the spin lies, by the participation ratio of their spins' sizes. The pattern's standard deviation is that in field of all the ESR lines together, resolved splittings included, from the couplings of all the cell's In, Ga and H, taken as those isotopes, over all directions, at a g of 2 and in a much greater field. It isn't one line's width, and where one nucleus gives most of it, ESR may see separate lines. In, Ga and Zn count as bonded to O within 2.65, 2.35 and 2.5 Å, and to H within 2.45, 2.2 and 2.25, and H to O within 1.3.", "film's_making": "The film is modelled by 7 cubic, periodic and stoichiometric cells of 161 atoms, with no surface and no hydrogen of their own. A learned potential cooled each from a melt, at 10 K/ps from 1,900 to 700 K, at no pressure. 1 more of this film's cells was dropped for beginning to crystallise. r²SCAN relaxed the cells to zero pressure, though a cube keeps a shear stress of about 1 GPa, and aged them: it put a vacancy (neutral, and +2) or a proton at each O, or a hydride beside each metal atom, relaxed, undid that and relaxed again, and kept any form that was over 0.04 eV lower with no O–O or metal–metal bond. A wider search can still find lower ones. A sputtered or ALD film isn't made so, and its structure may differ.", "known_errors": "Such a form is almost never the stable one, and many sites have none. Of about 2,100, 99% lay over the mean of the two neighbouring charges in HSE06, and a neutral H atom by 1.7 to 3.2 eV. In eight small radicals in r²SCAN, each element's largest principal values were on average within 3% of those of PySCF with all electrons. In another, whose spin lies in a p orbital of O, r²SCAN's isotropic part there was 50% too large, and HSE06's 4%. At a Zn with spin in its d shell, the core's term that is left out can exceed the isotropic coupling. In six defects' cells in r²SCAN, four k-points moved the largest isotropic coupling by at most 3%, though in three the gap closed, so a larger cell, which wasn't tried, might not hold the electron so. LAK's and HSE06's values are at r²SCAN's structure, and would differ at their own. No second code has repeated a film.", "lab_check": "Against the largest principal values at ten nuclei, of interstitial Zn in ZnSe, H in CaF₂, muonium in MgO and the radicals ZnH, GaO and InO, HSE06's median miss was 5%, with eight within 30%, which passes our bars of 15% and three quarters. r²SCAN's was 5%, and LAK's 6%. But the only Ga and In among them, in GaO and InO, were 46 and 68% too small in HSE06, 30 and 44% in r²SCAN, and 10 and 12% in LAK. We found no measured coupling of a vacancy, or in a film.", "series": "Hyperfine couplings: added H atoms in amorphous In–Ga–Zn oxide (In:Ga:Zn = 2:1:2)", "cell": {"name": "cell 1, site 81", "atoms_with_no_defect": "In28 Ga14 Zn28 O91", "side_Å": 12.74, "film's_density_g/cm³": 6.03}, "charge": "0", "hydrogen_is": "H on metal", "about_this_form": ["This form is a minimum in r²SCAN, but not in HSE06. Relaxing it in HSE06 in our DFT code led to another structure, with a move of 1.8 Å and a formation energy about 2.8 eV lower, whose highest electron lies in the conduction band. All values here, HSE06's included, are at r²SCAN's structure."], "electrons": "one fewer than O²⁻, OH⁻, H⁻ and H₂ need, as with a neutral H atom or a hole on O", "energy_over_the_mean_of_the_two_neighbouring_charges'_forms_(at_−1,_the_one_that_was_searched_as_H⁻_on_metal)_in_HSE06_in_dft,_which_is_positive_if_this_form_is_never_the_stable_one_eV": 2.22, "spin's_spread": {"r²SCAN": 0.054, "LAK": 0.054, "HSE06": 0.045}, "atom_with_the_most_spin_in_its_sphere": {"r²SCAN": "O 127", "LAK": "O 127", "HSE06": "O 127"}, "nuclei,_which_are_any_H_and_the_atoms_with_the_most_spin_or_contact_density": [{"nucleus": "¹H of atom 161", "neighbours_(and_how_many_O_each_metal_has)": "Zn at 1.69 Å (4 O), In at 2.04 Å (4 O); nearest O at 2.35 and 2.56 Å", "spin_in_s,_p_and_d": {"r²SCAN": "0.138 0.000 0.000", "LAK": "0.136 0.000 0.000", "HSE06": "0.168 0.000 0.000"}, "isotropic_coupling_MHz": {"HSE06": 639}, "principal_values_MHz": {"HSE06": [636, 638, 643]}}, {"nucleus": "¹⁷O of atom 127", "neighbours_(and_how_many_O_each_metal_has)": "Zn at 2.05 Å (4 O), In at 2.16 Å (5 O), In at 2.28 Å (5 O), In at 2.38 Å (5 O)", "from_the_defect_Å": 2.35, "in_the_perfect_film": "Zn at 2.05 Å (4 O), In at 2.16 Å (5 O), In at 2.32 Å (5 O), In at 2.32 Å (5 O)", "moved_from_there_Å": 0.14, "spin_in_s,_p_and_d": {"r²SCAN": "0.004 0.177 0.000", "LAK": "0.005 0.184 0.000", "HSE06": "0.005 0.202 0.000"}, "isotropic_coupling_MHz": {"HSE06": -29}, "principal_values_MHz": {"HSE06": [8, 9, -104]}}, {"nucleus": "⁶⁷Zn of atom 60", "neighbours": "O at 1.95, 1.99, 2.00 and 2.05 Å; H at 1.69 Å; nearest metal Zn at 2.96 Å", "from_the_defect_Å": 1.69, "in_the_perfect_film": "O at 1.93, 1.94, 2.00 and 2.05 Å; nearest metal Zn at 3.01 Å", "moved_from_there_Å": 0.23, "spin_in_s,_p_and_d": {"r²SCAN": "-0.012 -0.012 0.109", "LAK": "-0.013 -0.015 0.117", "HSE06": "-0.014 -0.013 0.099"}, "isotropic_coupling_MHz": {"HSE06": -60.6}, "principal_values_MHz": {"HSE06": [-40.8, -61.0]}}, {"nucleus": "¹⁷O of atom 80", "neighbours_(and_how_many_O_each_metal_has)": "Zn at 1.99 Å (4 O), Zn at 1.99 Å (4 O), In at 2.16 Å (5 O), In at 2.26 Å (6 O)", "from_the_defect_Å": 2.7, "in_the_perfect_film": "Zn at 1.94 Å (4 O), Zn at 1.96 Å (4 O), In at 2.15 Å (5 O), In at 2.31 Å (6 O)", "moved_from_there_Å": 0.05, "spin_in_s,_p_and_d": {"r²SCAN": "0.003 0.073 0.000", "LAK": "0.003 0.076 0.000", "HSE06": "0.003 0.071 0.000"}, "isotropic_coupling_MHz": {"HSE06": -21.6}, "principal_values_MHz": {"HSE06": [-7.7, -7.9, -49.1]}}, {"nucleus": "¹¹⁵In of atom 22", "neighbours": "O at 2.08, 2.11, 2.12 and 2.18 Å; H at 2.04 Å; nearest metal Zn at 2.97 Å", "from_the_defect_Å": 2.04, "in_the_perfect_film": "O at 2.09, 2.14, 2.14, 2.18 and 2.22 Å; nearest metal Zn at 2.86 Å", "moved_from_there_Å": 0.33, "spin_in_s,_p_and_d": {"r²SCAN": "-0.004 0.005 0.015", "LAK": "-0.004 0.005 0.014", "HSE06": "-0.008 0.006 0.017"}, "isotropic_coupling_MHz": {"HSE06": -226}, "principal_values_MHz": {"HSE06": [-186, -241, -249]}}, {"nucleus": "¹¹⁵In of atom 15", "neighbours": "O at 2.08, 2.12, 2.16, 2.16 and 2.22 Å; nearest metal Zn at 3.03 Å", "from_the_defect_Å": 3.17, "in_the_perfect_film": "O at 2.08, 2.13, 2.16, 2.19 and 2.22 Å; nearest metal Zn at 3.06 Å", "moved_from_there_Å": 0.07, "spin_in_s,_p_and_d": {"r²SCAN": "-0.002 -0.002 0.000", "LAK": "-0.003 -0.003 0.000", "HSE06": "-0.002 -0.002 0.000"}, "isotropic_coupling_MHz": {"HSE06": -54.9}, "principal_values_MHz": {"HSE06": [-53.4, -54.3, -57.0]}}, {"nucleus": "¹¹⁵In of atom 20", "neighbours": "O at 2.10, 2.11, 2.11, 2.14 and 2.28 Å; nearest metal Zn at 3.11 Å", "from_the_defect_Å": 4.27, "in_the_perfect_film": "O at 2.10, 2.11, 2.12, 2.16 and 2.32 Å; nearest metal Zn at 3.07 Å", "moved_from_there_Å": 0.12, "spin_in_s,_p_and_d": {"r²SCAN": "-0.003 -0.002 0.002", "LAK": "-0.004 -0.003 0.002", "HSE06": "-0.004 -0.002 0.001"}, "isotropic_coupling_MHz": {"HSE06": -99}, "principal_values_MHz": {"HSE06": [-96, -100, -101]}}], "ESR_pattern's_standard_deviation_mT": {"whole": {"r²SCAN": 21.4, "LAK": 20.8, "HSE06": 29.3}, "without_the_nucleus_that_adds_most": {"r²SCAN": 16.6, "LAK": 17.4, "HSE06": 17.7}}, "run_times": ["r²SCAN single point with spin, and hyperfine couplings, in VASP (162 atoms): 1,978 s on 16 vCPUs (AMD EPYC).", "LAK single point with spin, and hyperfine couplings, in VASP (162 atoms): 2,083 s on 16 vCPUs (Intel Xeon).", "HSE06 single point with spin, and hyperfine couplings, in VASP (162 atoms): 4,338 s on 32 vCPUs (AMD EPYC)."]}